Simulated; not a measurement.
{"material": "amorphous Ge₃₀Si₁₁Te₅₁S₈", "family": "selector and phase-change alloys", "design": {"base": "Te", "second": "Si", "second_percent": 11, "third": "Ge", "third_percent": 30, "fourth": "S", "fourth_percent": 8}, "nominal_atomic_percent": {"Ge": 30.0, "S": 8.0, "Si": 11.0, "Te": 51.0}, "method": "One cell of this glass, which learned potentials quenched from the melt and DFT then relaxed. One cell's values scatter about the glass's. The melts were cooled under a load, which was chosen to bring six trial glasses near their measured densities. So fast a quench leaves more disorder than a real glass has, and the composition may really crystallise or unmix. VASP then calculated the cells in r²SCAN+rVV10 at one k-point, without spin. A cell counts as relaxed if no force is over 0.15 eV/Å. A learned potential proposes how the ions follow a strain or a field, and directions in which it slides are pinned. That can leave one cell's modulus a fifth too high. The moduli are Voigt's averages, an upper bound. Neighbours are counted within 0.4 Å of the sum of their covalent radii but not across four-membered rings, and their means are over the atoms. The mean bond length averages each kind of bond's median. The formation energy is from the elements' crystals and molecules, whose runs had their own cutoff and k-meshes, with no correction. The electrons' responses are plain r²SCAN's. The spectrum is of independent electrons on a finer mesh, with the empty bands raised by HSE06's shift. Tauc's line is fitted where α is 100,000 to 400,000 per cm. The index is at 1550 nm, from that spectrum alone. The index leaves out the defects' absorption, below the Tauc gap or under 0.25 eV in r²SCAN. A nearly gapless cell's index can be a fifth from the others'.", "check_against_measurements": {"summary": "Against measurements on chalcogenide films and glasses, this method's mean error, and its root-mean-square error in a change, were: density 3% low and 4% (32 cases, and 1 with no value); Young's modulus 14% low and 20% (32 cases); index 7% high and 11% (18 cases); dielectric constant κ 4% high and 24% (8 cases, and 2 with no value); Tauc gap 22% low and 29% (27 cases). Over amorphous materials of all sorts, they were 1% high and 2% for 50 bond lengths, and 1% high and 13% for 53 coordination numbers. Between like materials the Tauc gap did no better than predicting no change. There were too few cases to judge dielectric constant κ. No formation energy or thermal conductivity was compared.", "properties": {"density": {"bar": "met", "least_change_taken_as_resolved": "10%"}, "Young's modulus": {"bar": "missed, with an error in a change of 20%, against a bar of 13% and 44% for predicting no change", "least_change_taken_as_resolved": "22%"}, "refractive index": {"bar": "missed, with an error in a change of 11%, against a bar of 3.5% and 22% for predicting no change", "least_change_taken_as_resolved": "13%"}, "mean bond length": {"bar": "missed, with an error in a change of 2.7% among films, against a bar of 2% and 22% for predicting no change", "least_change_taken_as_resolved": "4%"}, "mean coordination number": {"bar": "missed, with an error in a change of 13% (15% among films), against a bar of 10% and 69% for predicting no change", "least_change_taken_as_resolved": "17%"}}, "failed": {"Tauc gap, between like materials": "an error in a change of 29%, against a bar of 9% and 24% for predicting no change"}}, "atoms_in_the_cell": {"Ge": 30, "S": 8, "Si": 11, "Te": 51}, "density_g_per_cm3": 4.905, "youngs_modulus_gpa": 25.584, "mean_coordination": 2.82, "mean_bond_length_angstrom": 2.594, "formation_energy_ev_per_atom": -0.033, "static_dielectric_constant": 16.435, "refractive_index": 3.738, "tauc_gap_ev": 0.734, "bulk_modulus_gpa": 19.11, "shear_modulus_gpa": 10.018, "electronic_dielectric_constant": 11.498, "hse06_gap_between_levels_at_gamma_ev": 1.005, "failures": [], "structure_from_the_learned_potential": {"cubic_cell_side_angstrom": 14.571, "positions_angstrom": {"Ge": [[1.462, 0.069, 6.758], [9.776, 5.116, 13.462], [1.842, 9.367, 3.99], [12.445, 1.02, 10.82], [8.045, 0.923, 14.192], [6.619, 10.107, 13.019], [12.859, 9.864, 10.216], [3.445, 4.893, 12.369], [11.323, 1.799, 0.32], [4.103, 11.616, 9.409], [0.193, 1.956, 7.965], [10.321, 1.724, 4.378], [0.286, 13.051, 8.34], [9.883, 12.21, 0.029], [8.864, 2.022, 10.471], [7.335, 10.924, 7.759], [6.171, 7.486, 7.982], [10.087, 8.886, 13.157], [3.182, 2.96, 13.894], [13.159, 6.473, 5.471], [1.759, 10.27, 1.597], [1.636, 11.044, 9.021], [5.275, 0.135, 11.443], [0.978, 2.671, 3.721], [9.889, 6.932, 7.64], [3.173, 3.732, 6.212], [13.451, 8.548, 8.232], [4.291, 3.044, 8.378], [3.393, 11.249, 12.854], [4.964, 12.342, 1.457]], "S": [[9.773, 6.222, 2.716], [2.829, 6.227, 9.043], [4.202, 8.909, 3.743], [2.763, 6.081, 1.929], [5.988, 6.241, 2.332], [4.803, 3.345, 0.836], [13.23, 6.786, 3.154], [4.866, 6.226, 13.537]], "Si": [[8.035, 13.56, 2.832], [0.535, 12.762, 3.481], [4.584, 5.448, 0.933], [4.189, 6.83, 3.376], [5.993, 0.144, 7.806], [7.954, 13.413, 5.17], [9.244, 5.15, 4.514], [4.2, 4.853, 10.018], [1.052, 5.477, 10.017], [12.946, 10.685, 0.924], [11.764, 5.558, 2.271]], "Te": [[10.337, 4.307, 11.049], [7.998, 7.037, 5.714], [9.468, 0.215, 6.57], [4.05, 9.747, 0.44], [7.387, 11.251, 2.046], [11.241, 11.75, 9.472], [0.028, 8.992, 0.132], [6.796, 2.54, 7.794], [14.251, 1.034, 14.238], [3.196, 0.552, 13.078], [4.68, 9.569, 11.11], [8.902, 3.356, 0.625], [0.972, 3.258, 0.712], [5.49, 13.778, 5.562], [6.729, 2.328, 12.2], [1.197, 9.069, 7.327], [3.716, 0.535, 8.961], [2.362, 11.864, 4.926], [1.199, 6.169, 12.409], [14.459, 13.948, 10.817], [11.819, 7.884, 11.522], [14.181, 0.297, 4.584], [9.048, 11.049, 12.122], [12.088, 6.025, 14.395], [13.172, 11.104, 3.44], [1.417, 12.906, 1.134], [8.152, 7.198, 13.467], [11.203, 4.616, 6.01], [12.751, 2.99, 12.594], [12.653, 12.343, 7.189], [7.973, 3.07, 4.031], [13.37, 6.032, 9.057], [6.526, 5.702, 10.045], [4.863, 10.292, 7.229], [10.227, 0.118, 11.877], [1.171, 2.948, 10.235], [3.612, 2.222, 4.216], [8.657, 11.017, 5.575], [6.365, 0.59, 1.846], [10.626, 9.644, 1.086], [7.419, 13.136, 9.242], [11.607, 8.653, 6.372], [5.781, 12.646, 13.411], [12.343, 3.13, 2.586], [3.791, 6.243, 5.787], [0.533, 3.985, 6.326], [12.51, 12.458, 13.787], [12.151, 2.011, 8.443], [10.403, 14.275, 2.434], [0.598, 10.286, 11.299], [8.262, 8.903, 9.126]]}}, "structure_relaxed_by_dft": {"cubic_cell_side_angstrom": 14.631, "positions_angstrom": {"Ge": [[1.552, 14.624, 6.748], [9.776, 5.119, 13.437], [1.825, 9.447, 4.075], [12.524, 0.967, 10.807], [7.926, 0.939, 14.185], [6.62, 10.042, 13.154], [13.004, 9.832, 10.353], [3.508, 4.917, 12.405], [11.32, 1.838, 14.491], [4.194, 11.736, 9.556], [0.283, 1.886, 7.985], [9.88, 1.758, 3.717], [0.372, 13.119, 8.433], [9.954, 12.048, 0.021], [8.85, 1.944, 10.519], [7.444, 11.163, 7.792], [6.118, 7.712, 8.137], [10.17, 8.844, 13.165], [3.275, 2.963, 13.924], [13.08, 6.335, 5.624], [1.718, 10.35, 1.641], [1.734, 11.128, 9.143], [5.35, 14.629, 11.412], [0.823, 2.616, 3.824], [9.906, 6.973, 7.782], [3.248, 3.75, 6.246], [13.574, 8.605, 8.286], [4.373, 3.103, 8.457], [3.429, 11.313, 12.858], [4.942, 12.271, 1.467]], "S": [[9.761, 6.242, 2.908], [2.869, 6.264, 9.057], [4.163, 8.977, 3.765], [2.756, 6.136, 1.922], [5.974, 6.39, 2.3], [4.843, 3.431, 0.868], [13.272, 6.526, 3.28], [4.849, 6.316, 13.599]], "Si": [[7.93, 13.517, 2.724], [0.495, 12.809, 3.477], [4.584, 5.529, 0.928], [4.168, 6.91, 3.355], [6.183, 0.277, 7.878], [8.165, 13.595, 5.063], [9.086, 5.225, 4.68], [4.274, 4.953, 10.056], [1.108, 5.467, 10.022], [12.95, 10.569, 0.955], [11.683, 5.428, 2.46]], "Te": [[10.253, 4.27, 10.956], [7.957, 7.199, 5.902], [9.946, 0.485, 6.008], [3.964, 9.774, 0.382], [7.313, 11.147, 2.226], [11.358, 11.731, 9.694], [0.015, 8.874, 0.277], [6.957, 2.685, 7.976], [14.32, 1.134, 14.11], [3.333, 0.524, 13.163], [4.737, 9.585, 11.16], [8.86, 3.372, 0.499], [1.079, 3.113, 0.775], [5.761, 14.153, 5.537], [6.659, 2.329, 12.112], [1.322, 9.11, 7.472], [3.866, 0.568, 9.004], [2.418, 11.993, 4.861], [1.217, 6.16, 12.421], [14.605, 14.043, 10.916], [11.962, 7.782, 11.6], [14.195, 0.214, 4.742], [9.027, 11.016, 12.21], [12.075, 5.871, 14.63], [13.14, 11.193, 3.45], [1.31, 12.984, 1.098], [8.165, 7.214, 13.51], [10.98, 4.61, 6.222], [12.817, 3.06, 12.453], [12.765, 12.315, 7.382], [7.684, 3.25, 3.949], [13.476, 6.034, 9.058], [6.606, 5.833, 10.072], [4.962, 10.698, 7.224], [10.347, 0.209, 12.254], [1.242, 2.94, 10.242], [3.482, 2.222, 4.198], [9.006, 11.304, 5.748], [6.246, 0.524, 1.794], [10.629, 9.515, 1.107], [7.71, 13.408, 9.248], [11.668, 8.65, 6.444], [5.845, 12.616, 13.516], [12.15, 2.966, 2.992], [3.896, 6.245, 5.762], [0.578, 3.978, 6.349], [12.532, 12.274, 13.797], [12.272, 1.984, 8.428], [10.174, 14.36, 1.919], [0.681, 10.326, 11.432], [8.277, 9.066, 9.161]]}}, "run_times": ["melt and quench on a learned NEP in LAMMPS, and an anneal on PET-MAD-S 1.6, 6 runs (100 atoms): 842 to 1,146 s each on 4 vCPUs (AMD EPYC, Intel Xeon).", "r²SCAN+rVV10 relaxation in VASP, 6 runs (100 atoms): 516 to 2,302 s each on 16 vCPUs (AMD EPYC, Intel Xeon).", "r²SCAN response to a field in VASP, 4 runs (100 atoms): 3,343 to 5,955 s each on 16 vCPUs (AMD EPYC).", "r²SCAN+rVV10 force constants in VASP, 4 runs (100 atoms): 552 to 932 s each on 16 vCPUs (AMD EPYC, Intel Xeon).", "r²SCAN+rVV10 elastic constants in VASP, 6 runs (100 atoms): 986 to 2,489 s each on 16 vCPUs (AMD EPYC, Intel Xeon).", "HSE06 levels in VASP, 4 runs (100 atoms): 157 to 200 s each on 16 vCPUs (AMD EPYC, Intel Xeon).", "r²SCAN optical spectrum in VASP, 4 runs (100 atoms): 597 to 982 s each on 16 vCPUs (AMD EPYC, Intel Xeon)."]}